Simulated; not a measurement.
{"formula": "Mg2ScS3", "space_group": "P-3m1", "property": "Bader charges", "method": {"name": "r²SCAN, with Bader's analysis of the density", "program": "our DFT code", "known_error": "In our tests on over 100 crystals, our DFT code's and VASP's mean charges of an element differed by 0.01 e in the median, and by about 0.3 e at most, in perchlorates, where our DFT code's match a calculation with all the electrons."}, "notes": ["A Bader charge is not an oxidation state: in a salt it's usually smaller, and in an alloy it also counts how the atoms share the space.", "Our own script averages the atoms' charges, and gives any maximum of the density on a bond between two like atoms of a non-metal or metalloid to those atoms.", "Electrons between the atoms, as in an electride, count as an atom's unless the density has a maximum there."], "structure": {"cell": {"a": 3.653, "c": 9.166}, "sites": [["Mg", "2d", "1/3", "2/3", 0.3355], ["Sc", "1a", 0, 0, 0], ["S", "1b", 0, 0, 0.5], ["S", "2d", "1/3", "2/3", 0.8278]], "relaxed_in": "r²SCAN", "starting_structure": "a calculated one from the Open Quantum Materials Database"}, "values": {"mean_charges_e": {"Mg": 1.71, "Sc": 1.63, "S": -1.68}, "mean_basin_volumes_Å3": {"Mg": 5.6, "Sc": 11.1, "S": 27.9}}, "ground_state": {"method": "r²SCAN", "program": "our DFT code", "energy_above_hull_meV_per_atom": 62, "magnetic_order": "none"}, "run_times": {"this_property": ["Our DFT code, r²SCAN single point with Bader charges (6 atoms, 900 k-points): 12 s on 4 vCPUs (AMD EPYC)."]}}